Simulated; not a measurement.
{"formula": "Mg5Sn2Ge2", "space_group": "Cmce", "property": "Bader charges", "method": {"name": "r²SCAN, with Bader's analysis of the density", "program": "our DFT code", "known_error": "In our tests on over 100 crystals, our DFT code's and VASP's mean charges of an element differed by 0.01 e in the median, and by about 0.3 e at most, in perchlorates, where our DFT code's match a calculation with all the electrons."}, "notes": ["A Bader charge is not an oxidation state: in a salt it's usually smaller, and in an alloy it also counts how the atoms share the space.", "Our own script averages the atoms' charges, and gives any maximum of the density on a bond between two like atoms of a non-metal or metalloid to those atoms.", "Electrons between the atoms, as in an electride, count as an atom's unless the density has a maximum there.", "The values leave out spin–orbit coupling.", "The remaining notes are on the crystal's structure and ground state.", "r²SCAN puts grey tin, the reference for Sn, about 0.1 eV per atom too far below white tin, the metal (against the real difference in Mehl et al., arXiv:2010.07168). So a metal's formation energy can be about 0.1 eV too high for each Sn atom, as our fit to measured intermetallics also finds, with a wide scatter. That changes its energy above the hull only where elemental Sn is a competing phase."], "structure": {"cell": {"a": 16.259, "b": 6.929, "c": 6.931}, "sites": [["Mg", "4a", 0, 0, 0], ["Mg", "16g", 0.1219, 0.1763, 0.3242], ["Sn", "8d", 0.2322, 0, 0], ["Ge", "8f", 0, 0.1283, 0.6283]], "relaxed_in": "r²SCAN", "starting_structure": "a calculated one from the Alexandria database"}, "values": {"mean_charges_e": {"Mg": 1.54, "Sn": -1.55, "Ge": -2.3}, "mean_basin_volumes_Å3": {"Mg": 7.2, "Sn": 42.6, "Ge": 36.9}}, "ground_state": {"method": "r²SCAN", "program": "our DFT code", "energy_above_hull_meV_per_atom": 111, "magnetic_order": "none"}, "run_times": {"this_property": ["Our DFT code, r²SCAN single point with Bader charges (18 atoms, 216 k-points): 10 s on 16 vCPUs (AMD EPYC)."]}}